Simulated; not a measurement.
{"formula": "BaAs2F8", "space_group": "C2/m", "property": "band gap under pressure", "method": {"name": "r²SCAN+rVV10, from cells of slightly less and more volume with the shape and atoms relaxed, at 0 K", "program": "dft", "known_error": "In our tests of r²SCAN on nine mostly stiff crystals without moments, the gap's dE/d ln V was on average 1.0 eV from the measured one and its dE/dP 7 meV per GPa, though a soft crystal's error per GPa can be many times that."}, "notes": ["Its molecules, chains or layers are only weakly bound to one another, so the modulus, and any slope per GPa, is rough.", "The remaining notes are on the crystal's structure and ground state.", "The gap of a halide in r²SCAN+rVV10 is typically 25 to 35% too narrow, by our tests."], "caution": "Some of these results are doubtful; see the notes after them.", "values": {"gap_slope_with_pressure_meV_per_GPa": -48.1, "gap_slope_with_log_volume_eV": 1.55, "least_direct_gap_slope_with_log_volume_eV": 1.58, "hydrostatic_bulk_modulus_GPa": 32.1}, "structure": {"cell": {"a": 9.355, "b": 5.044, "c": 6.855, "beta": 97.24}, "sites": [["Ba", "2a", 0, 0, 0], ["As", "4i", 0.3346, 0, 0.3576], ["F", "4i", 0.1374, 0, 0.4109], ["F", "4i", 0.5064, 0, 0.7986], ["F", "8j", 0.2291, 0.2476, 0.8104]], "relaxed_in": "r²SCAN+rVV10", "starting_structure": "a calculated one from the Alexandria database"}, "ground_state": {"method": "r²SCAN+rVV10", "program": "dft", "energy_above_hull_meV_per_atom": 36, "band_gap_eV": 5.05, "magnetic_order": "none"}, "notes_on_the_results": {"notes": ["With 2% less and more volume (steps of 0.02 in ln V), and the shape and atoms relaxed, the pressure changes by +0.69 and −0.59 GPa, which is a bulk modulus of 32.1 GPa. Each 1% of volume changes a by 0.31%, b by 0.23% and c by 0.46%, and the angles too.", "The r²SCAN+rVV10 gap changes by −31 meV when squeezed and by +31 meV when stretched, so dE/d ln V is 1.55 eV and dE/dP is −48.1 meV per GPa.", "The least direct gap changes by −32 meV when squeezed and by +31 meV when stretched, so its dE/d ln V is 1.58 eV and its dE/dP is −49.1 meV per GPa.", "Its elastic constants didn't settle whether the structure is mechanically stable, and these results are for it with its symmetry kept."]}, "run_times": {"this_property": ["r²SCAN+rVV10 relaxation in a fixed cell, 7 runs (11 atoms, 240 k-points): from 5 s (1 step) to 19 s (6 steps) on 16 vCPUs, summing to 89 s.", "r²SCAN+rVV10 single point with band energies (11 atoms, 60 k-points, bands at 68 k-points): 15 s on 4 vCPUs (AMD EPYC).", "r²SCAN+rVV10 single point with band energies, 2 runs (11 atoms, 60 k-points, bands at 68 k-points): 6 to 8 s each on 16 vCPUs (AMD EPYC).", "Together these used 28 vCPU-minutes."]}}